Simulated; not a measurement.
{"formula": "Ba4PdAg", "space_group": "C2/c", "property": "plasma frequency and Fermi velocity", "method": {"name": "r²SCAN+rVV10", "program": "The DFT code and BoltzTraP2 26.3.1", "known_error": "In our tests on 28 metals, its plasma frequencies missed the measured ones by 13% in the median and were mostly too high, most of all in the magnets Fe and FeSn, at 1.7 and 2.6 times the measured."}, "notes": ["BoltzTraP2 interpolated the bands from 2206 irreducible k-points. The sums over the Fermi surface are at 300 K, without spin–orbit coupling. The plasma frequency is Drude's, unscreened. All electrons are taken to have one mean free path λ, which isn't calculated. Correlations that make electrons heavier are left out.", "These are the figures of the magnetic order that is given, and can change much with that order."], "caution": "The crystal's structure or ground state is in some doubt; see the notes after the results.", "structure": {"cell": {"a": 9.487, "b": 18.262, "c": 8.008, "beta": 125.66}, "sites": [["Ba", "8f", 0.2335, 0.1869, 0.2422], ["Ba", "8f", 0.2363, 0.0547, 0.7357], ["Pd", "4e", 0, 0.0692, 0.25], ["Ag", "4e", 0, 0.5715, 0.25]], "relaxed_in": "r²SCAN+rVV10", "starting_structure": "a calculated one from the Alexandria database"}, "values": {"plasma_frequency_eV": 2.3, "rms_fermi_velocity_1e5_m_per_s": 3.44, "resistivity_times_mean_free_path_1e-16_ohm_m2": 33.9, "lowest_plasma_frequency_eV": 2.19, "highest_plasma_frequency_eV": 2.42, "resistivity_times_mean_free_path_along_best_axis_1e-16_ohm_m2": 31.1, "resistivity_times_mean_free_path_along_worst_axis_1e-16_ohm_m2": 38.0, "spin_polarisation_of_current_percent": 20}, "ground_state": {"method": "r²SCAN+rVV10", "program": "dft", "energy_above_hull_meV_per_atom": 56, "magnetic_order": "ferromagnetic", "kind_of_order_is_decided_in_this_method": false}, "notes_on_the_results": {"notes": ["The plasma frequency is 2.42 eV at 4° from the normal to the ab plane, 2.30 at 4° from a and 2.19 along b, with a root mean square of 2.30.", "The resistivity times λ is 31.1 × 10⁻¹⁶ Ω m² normal to the ab plane, 33.2 along a and 38.0 along b, with a harmonic mean of 33.9.", "The mean plasma frequency is 1.78 eV for the majority spin and 1.46 eV for the minority spin, which add in squares. In these sums the two spins have 0.43 and 0.37 states per eV and atom, with root-mean-square velocities of 3.63 and 3.20 × 10⁵ m/s. With one relaxation time, the current's spin polarisation is 20%, in favour of the majority spin.", "The remaining notes are on the crystal's structure and ground state.", "The magnetic order is undecided, since no order with opposed spins was tried. DFT often gives a metal weak moments that the real one lacks, so this one's may not be real."]}, "run_times": {"this_property": ["r²SCAN+rVV10 single point with band energies, 13 runs (12 atoms, 162 k-points, spin-polarised): from 85 s (bands at 435 k-points) to 6.6 min (bands at 551 k-points) on 16 vCPUs, summing to 46 min.", "BoltzTraP2, band interpolation and Boltzmann transport, 5 runs (12 atoms): from 3 s (15 bands, 48 irreducible k-points) to 24 s (16 bands, 2,206 irreducible k-points) on 4 vCPUs (AMD EPYC), summing to 41 s.", "Together these used 12 vCPU-hours."]}}